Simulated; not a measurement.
{"formula": "Sc2RuIn", "space_group": "P4/mmm", "property": "orbital make-up of the electronic states", "method": {"name": "r²SCAN, with Löwdin's projections of the states", "program": "our DFT code", "known_error": "In our tests on 61 crystals, our DFT code and VASP agreed within 0.05 eV on a centre and 1 point on a share nine times in ten, but another choice of orbitals often changes a share by 10 to 60% of itself, and typically moves a centre by 0.1 eV, or by 0.3 for an early metal's d and 0.7 for a metal's p."}, "notes": ["Our DFT code projects the states on free atoms' orbitals, made orthogonal by Löwdin's method, and our own script averages over energy, so counts and shares are approximate.", "A shell's centre is the mean energy of the middle 80% of its filled states, over all its element's atoms, and its marks are the means around their 10% and 90% points. Its count includes its share of the bonds, so a formally empty shell has one too.", "Energies are from the Fermi level, and states are counted down to −12 eV, or −17 for Sc 3d, In 5s and In 5p. A shell may have gaps between its marks, so its centre is a mean and needn't be a level. Weight in a distant band can pull a mark far out, and the centre too.", "Densities of states are of both spins, and are converged to about 5%, except beside narrow peaks and in dips. Those at the Fermi level are averaged over about 0.1 eV, so beside a steep edge they take in its tail.", "The rest of the states lies in shells that aren't named, such as most elements' outer s, or in no orbital, as between the atoms. Most metals' empty p shells aren't projected on, so their neighbours' counts and shares take in part of that weight.", "The d shell of Sc is wide enough to take in part of the neighbours' states, so its weight in the filled states and at the Fermi level can be too high.", "These states are calculated without spin–orbit coupling, which would split In 5p."], "values": {"filled_shells": {"Sc 3d": {"electrons_per_atom": 1.8, "centre_eV": -1.95, "lower_mark_eV": -3.9, "upper_mark_eV": -0.4}, "Ru 4d": {"electrons_per_atom": 7.5, "centre_eV": -2.15, "lower_mark_eV": -3.2, "upper_mark_eV": -1.2}, "In 5s": {"electrons_per_atom": 1.2, "centre_eV": -5.91, "lower_mark_eV": -8.0, "upper_mark_eV": -2.6}, "In 5p": {"electrons_per_atom": 2.5, "centre_eV": -2.52, "lower_mark_eV": -6.0, "upper_mark_eV": -0.6}}, "states_at_the_fermi_level_per_eV_per_atom": 0.31, "mean_states_per_eV_per_atom_in_ranges_from_the_fermi_level": {"−1.5 to 0 eV": 0.67, "−0.3 to 0 eV": 0.39, "0 to 0.3 eV": 0.27, "0 to 1.5 eV": 0.64}, "shares_at_the_fermi_level_percent": {"Sc 3d": 49, "In 5p": 25, "Ru 4d": 16, "In 5s": 2, "the rest": 9}, "states_at_the_fermi_level_per_eV_per_atom_of_its_element": {"Sc 3d": 0.3, "Ru 4d": 0.19, "In 5s": 0.023, "In 5p": 0.3}}, "structure": {"cell": {"a": 3.297, "c": 7.113}, "sites": [["Sc", "2g", 0, 0, 0.2117], ["Ru", "1c", 0.5, 0.5, 0], ["In", "1d", 0.5, 0.5, 0.5]], "relaxed_in": "r²SCAN", "starting_structure": "a measured one from the Crystallography Open Database"}, "ground_state": {"method": "r²SCAN", "program": "our DFT code", "energy_above_hull_meV_per_atom": 0, "magnetic_order": "none"}, "notes_on_the_results": {"notes": ["Within 1.5 eV of the Fermi level the density of states, per eV and atom and averaged over about 0.1 eV, is highest (1.31) at +1.30 eV. Within 1.5 eV of the Fermi level it is lowest (0.26) at +0.20 eV."]}, "run_times": {"this_property": ["Our DFT code, r²SCAN single point with density of states (4 atoms, 605 k-points, 3,600-point k-mesh for the density of states): 17 s on 4 vCPUs (Intel Xeon)."]}}